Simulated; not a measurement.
{"formula": "BaMg5Al2", "space_group": "Immm", "property": "optical response and colour of a metal", "method": {"name": "r²SCAN", "program": "dft", "known_error": "In our tests on 21 metals, its reflectance near 633 nm missed the measured one by 4 percentage points in the median, but by 19 to 28 in copper, TiN and AuAl₂, and in an earlier test by 38 in VN."}, "notes": ["The spectrum is that of independent particles, without local fields or spin–orbit coupling. The free electrons' damping isn't calculated, but taken as 0.1 eV. The transitions between bands are smeared by 0.1 eV, and their lifetimes, which would smooth peaks and dips, are left out.", "A reflectance is a flat surface's at normal incidence, and the colour is that of its mirror reflection in daylight. They and ε are means over polarisations. The film is free-standing and has that mean ε, and the sunlight is AM1.5G. The sphere is far smaller than the wavelength, and a value for a range is a mean over photon energy.", "The lowest plasmon is taken as the first energy at which ε₁ rises through zero with an ε₂ under 2, or under 5 if that zero is sharp. The strongest peak of energy loss can lie far higher. Over 8 eV ε₁ often grazes zero, so the plasmon can be many eV wide, and another zero could have counted. Its energy hasn't been tested against measurement."], "values": {"unscreened_plasma_energy_of_free_electrons_eV": 4.26, "least_unscreened_plasma_energy_over_polarisations_eV": 4.08, "polarisation_of_plasmon_and_onset": "none, as they are those of the mean ε", "lowest_plasmon_eV": 10.59, "interband_onset_eV": null, "reflectance_percent": {"450 nm": 69, "550 nm": 68, "633 nm": 64, "650 nm": 63}, "permittivity_at_633_nm": {"ε1": -7.2, "ε2": 30}, "interband_ε2": {"0.5 eV": 36, "0.75 eV": 26, "1 eV": 16, "1.25 eV": 28, "1.5 eV": 36, "2 eV": 29, "3 eV": 11, "5 eV": 1.9}, "plasmonic_quality_−ε1/ε2_at_633_nm": 0.24, "colour_CIELAB": {"L*": 86, "a*": -2, "b*": -1, "C*": 2}, "sunlight_absorbed_by_an_opaque_piece_percent": 36, "daylight_through_a_10_nm_film_percent": 16, "width_of_hyperbolic_range_eV": 0.0, "absorption_of_a_small_sphere_in_water_um2_per_um3": {"400 to 700 nm": 12, "700 to 1350 nm": 4.5}, "mean_interband_ε2_from_800_to_2500_nm": 27}, "structure": {"cell": {"a": 4.575, "b": 8.332, "c": 11.02}, "sites": [["Ba", "2a", 0, 0, 0], ["Mg", "2d", 0.5, 0, 0.5], ["Mg", "8l", 0, 0.1812, 0.3444], ["Al", "4j", 0.5, 0, 0.2479]], "relaxed_in": "r²SCAN", "starting_structure": "a calculated one from the Alexandria database"}, "ground_state": {"method": "r²SCAN", "program": "dft", "energy_above_hull_meV_per_atom": 23, "magnetic_order": "none"}, "notes_on_the_results": {"notes": ["The free electrons' plasma energy is 4.26 eV (4.4 along a, 4.3 along b and 4.1 along c). The mean ε₁ first rises through zero at 1.00 eV, but with an ε₂ of 18 that is too damped to count as a plasmon. The lowest zero that is sharp, or has little loss, is the plasmon at 10.59 eV.", "Up to 8 eV, the mean ε₂ of the transitions between bands has a local peak of 36 at 1.5 eV. It is already over 1 at 0.3 eV, the lowest energy that is looked at, so no onset is given. A clear window, in which it stays under 1 just above the plasmon, is looked for only where the plasmon lies under 5 eV.", "At 633 nm, by axis, ε is −3.5 + 27i along a, −15 + 37i along b and −3.4 + 26i along c. Depending on the polarisation, it reflects 61% along a, 70% along b and 60% along c, a contrast of 10 points.", "The absorption of a small sphere of it in water has no strong, clear peak between 0.5 and 5 eV, but rises to 259 μm² per μm³ by 5 eV. The sphere's plasmon needs ε₁ near −3.5 and a small ε₂.", "From 1.48 eV to 1.70 eV, ε₁ is negative for one polarisation and positive for another, and that is the widest of several such stretches. But to count as hyperbolic it has to be larger in size than ε₂ in both, and no such range is 0.05 eV wide. Within that stretch it comes nearest at 1.60 eV, where ε is −1.6 + 34i along a, 4.8 + 39i along b and −3.1 + 30i along c."]}, "run_times": {"this_property": ["r²SCAN single point with independent-particle optics (8 atoms, 288 k-points, 63 empty bands): 18 min on 4 vCPUs (AMD EPYC)."]}}